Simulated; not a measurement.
{"formula": "AgInGeTe4", "space_group": "I-4", "property": "lattice thermal conductivity", "of": {"temperature_K": 600}, "method": {"name": "the phonons' Boltzmann equation with three-phonon, four-phonon and isotope scattering, and wave-like tunnelling between branches, on forces from r²SCAN+rVV10", "program": "The DFT code, phono3py 4.13 and FourPhonon 1.3, with our own scripts for the force constants", "known_error": "In our test of r²SCAN near 300 K on 7 crystals with such strongly damped phonons, it was typically a factor of 1.4 from the measured value, and mostly too low."}, "notes": ["The crystal is taken as perfectly ordered, and any mixing of its elements on one kind of site, as in a solid solution, would usually lower the conductivity, and greatly if their masses differ widely.", "The conductivity is a mean over directions, for the perfect lattice as it is at 0 K, whether or not that survives to this temperature.", "The force constants were fitted to the forces in 206 randomly displaced supercells, with Born charges found by perturbation theory with r²SCAN.", "The strongest bonds set the cubic forces' share, which says little of a loosely held atom.", "The carriers' medians are weighted by the heat that each mode carries, and that of the free path needn't be the product of the other two. These medians follow whichever modes still carry the heat, so more scattering can raise them.", "Branches are counted from the lowest at each wavevector.", "The phonons' mesh has 1,694 wavevectors, and a listed mode's share of the heat is that of all its equivalent wavevectors together. The modes nearest Γ also stand for the longer waves that the mesh misses, so their shares, and those of the lowest frequencies, depend on the mesh. The four-phonon rates are sampled at random, so the lifetime and share of a mode that is scattered mostly that way can be far off.", "Tunnelling between branches is in the conductivity, and is left out of the shares of the heat and of the medians.", "Wavevectors q are in the reciprocal axes of the conventional cell.", "The values leave out spin–orbit coupling.", "The remaining notes are on the crystal's structure and ground state.", "r²SCAN+rVV10 puts Cu's and Ag's filled d levels too high, so such a compound's gap is typically 0.6 to 1.1 eV too narrow, and can close.", "With spin–orbit coupling a gap in r²SCAN+rVV10 is usually too narrow, so it needn't be nearer the real one than the gap without."], "caution": "Some of these results are doubtful; see the notes after them.", "structure": {"cell": {"a": 6.145, "c": 11.901}, "sites": [["Ag", "2a", 0, 0, 0], ["In", "2c", 0, 0.5, 0.25], ["Ge", "2b", 0, 0, 0.5], ["Te", "8g", 0.2054, 0.2677, 0.6329]], "relaxed_in": "r²SCAN+rVV10", "starting_structure": "a guess, made by putting other elements into another crystal's structure, and relaxing or resizing it with learned potentials"}, "values": {"conductivity_W_per_m_K": 1.1, "conductivity_by_axis_W_per_m_K": {"a": 1.1, "b": 1.1, "c": 0.93}, "isotopically_pure_conductivity_W_per_m_K": 1.1, "conductivity_in_100_nm_grains_W_per_m_K": 0.79, "conductivity_by_axis_within_one_100_nm_grain_W_per_m_K": {"a": 0.85, "b": 0.85, "c": 0.66}, "frequency_below_which_heat_is_carried_in_100_nm_grains_cm-1": {"50%": 29, "90%": 51}, "percent_of_heat_by_the_lowest_three_branches_in_100_nm_grains": 81, "lattice_thermal_diffusivity_mm2_per_s": 0.83, "isochoric_heat_capacity_MJ_per_m3_K": 1.28, "heat_carriers": {"median_free_path_nm": 26, "median_speed_km_per_s": 1.5, "median_lifetime_ps": 16, "percent_of_heat_capacity_that_carries_half_the_heat": 0.95}, "frequency_below_which_heat_is_carried_cm-1": {"50%": 26, "90%": 47}, "percent_of_heat_by_frequency_cm-1": {"0 to 10": 8, "10 to 20": 28, "20 to 30": 25, "30 to 40": 22, "40 to 50": 8, "50 to 60": 2, "60 to 70": 3, "over 70": 3}, "percent_of_heat_by_branch": {"1": 33, "2": 29, "3": 24, "4": 3, "5": 3, "6": 2, "7 to 21": 5}, "modes_that_carry_the_most_heat": [{"branch": 3, "at": "q = (1/11, 0, 0)", "equivalent_wavevectors": 4, "frequency_cm-1": 14, "speed_km_per_s": 2.8, "lifetime_ps": 47, "percent_of_heat": 3.2}, {"branch": 3, "at": "q = (1/11, 0, 1/7)", "equivalent_wavevectors": 8, "frequency_cm-1": 19, "speed_km_per_s": 2.9, "lifetime_ps": 26, "percent_of_heat": 3.1}, {"branch": 1, "at": "q = (1/11, 0, 1/7)", "equivalent_wavevectors": 8, "frequency_cm-1": 8, "speed_km_per_s": 1.4, "lifetime_ps": 110, "percent_of_heat": 2.9}, {"branch": 3, "at": "q = (0, 0, 1/7)", "equivalent_wavevectors": 2, "frequency_cm-1": 11, "speed_km_per_s": 2.7, "lifetime_ps": 100, "percent_of_heat": 2.4}, {"branch": 1, "at": "q = (1/11, 0, 0)", "equivalent_wavevectors": 4, "frequency_cm-1": 9, "speed_km_per_s": 1.8, "lifetime_ps": 72, "percent_of_heat": 2.1}, {"branch": 2, "at": "q = (1/11, 0, 0)", "equivalent_wavevectors": 4, "frequency_cm-1": 10, "speed_km_per_s": 2.0, "lifetime_ps": 52, "percent_of_heat": 1.9}, {"branch": 3, "at": "q = (1/11, 1/11, 1/7)", "equivalent_wavevectors": 8, "frequency_cm-1": 26, "speed_km_per_s": 3.0, "lifetime_ps": 16, "percent_of_heat": 1.8}, {"branch": 2, "at": "q = (1/11, 0, 1/7)", "equivalent_wavevectors": 8, "frequency_cm-1": 13, "speed_km_per_s": 2.0, "lifetime_ps": 31, "percent_of_heat": 1.8}], "heat_capacity_weighted_anharmonic_linewidth_percent_of_frequency": 4.0, "that_linewidth_without_four_phonon_scattering_percent": 1.8, "cubic_forces_at_classical_thermal_displacements_percent_of_harmonic": 29, "four_phonon_percent_of_heat_carrying_phonons_scattering": 19, "tunnelling_percent_of_conductivity": 7}, "ground_state": {"method": "r²SCAN+rVV10", "program": "dft", "energy_above_hull_meV_per_atom": 0, "magnetic_order": "none"}, "notes_on_the_results": {"notes": ["The conductivity would be 28% higher without four-phonon scattering, and unchanged in the relaxation-time approximation.", "Our own correction for the longest sound waves, which phono3py's mesh samples poorly, gives 10% of the conductivity.", "The grains' walls are taken to scatter every phonon. The conductivity in grains includes 0.07 W/(m K) of tunnelling, which was calculated again with the walls' scattering added to the modes' widths. The values by axis within one grain include tunnelling.", "Tunnelling isn't calculated again for the mean values without four-phonon scattering and with one isotope of each element, but is held at 0.07 W/(m K).", "By the fitted force constants, the lowest optical mode at Γ is 42 cm⁻¹, moving the atoms mostly perpendicular to c, with 51% of its kinetic energy on Te, 33% on Ag and 15% on In; and the lowest mode of the waves that double the cell, at q = (1/2, 1/2, 0), is 32 cm⁻¹, moving the atoms mostly perpendicular to c, with 51% of its kinetic energy on Te and 38% on Ag. Under 40 cm⁻¹ the fit can be off by tens of cm⁻¹, and can hide a weak instability. A mode can be low because its atoms are heavy, so these shares needn't show which atom is held most loosely.", "At 600 K its phonons are strongly damped. Heat then also shifts their frequencies, which is left out, and can change the value by a third or more.", "A separate calculation of its harmonic spectrum, by frozen waves, found no imaginary mode at its own wavevectors."]}, "run_times": {"this_property": ["Drawing of randomly displaced supercells: 1 s on 4 vCPUs (AMD EPYC).", "r²SCAN+rVV10 single point, 156 runs: from 6 s (35 atoms, 6 k-points) to 20 s (35 atoms, 12 k-points) on 16 vCPUs (AMD EPYC), summing to 30 min.", "r²SCAN+rVV10 single point, 54 runs (21 atoms): from 17 s (9 k-points) to 23 s (12 k-points) on 4 vCPUs (AMD EPYC), summing to 18 min.", "r²SCAN DFPT permittivity and Born charges with their ground state (7 atoms, 5×5×5 k-mesh, 7×7×7 k-mesh for the density and further k-points of its own for the field's response): 69 s on 16 vCPUs (AMD EPYC).", "phono3py and FourPhonon, phonon Boltzmann transport with three-phonon scattering and randomly sampled four-phonon processes, after a fit of force constants to given forces (7 atoms, 1,694 three-phonon q-points): 5.7 min on 16 vCPUs (AMD EPYC).", "Together these used 11 vCPU-hours."]}}